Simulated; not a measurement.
{"film": "amorphous HfAl₂O₅", "guest": "Ca", "charge": "+2", "method": "Plane-wave PAW DFT in our DFT code, at Γ, in fixed periodic cells with one added atom of the guest. Many starts were proposed by a learned potential, and r²SCAN found every structure here, with a cutoff of 330 eV, coarse grids and a held total spin. Energies are single points at those structures, with a free spin and the program's search for lower electronic states, in r²SCAN, r²SCAN+rVV10 and PBEsol at 570 eV, and in HSE06 and DD-PBE0 at 510 eV. (The cutoffs are smooth, and the program's warnings quote their upper ends, 10% higher.) Another method may prefer another site, spin or path than r²SCAN's. DD-PBE0 is PBE0 with 1/ε∞ of exact exchange, here 0.3. A full shell with a wide gap was tested for a magnetic state only in r²SCAN. There is no spin–orbit coupling, and no thermal or zero-point term. A cell's highest filled and lowest empty Kohn–Sham levels are given where they lie at the guest, shifted for its images, which can put them outside the gap.", "cells": "The film is modelled by 6 periodic cells, with no surface, which were chosen from 8 for a low energy and a wide gap. First the learned potential PET-MAD-S 1.6 quenched them from the melt at a median rate of about 70 K/ps, with springs to keep hot anions from pairing. r²SCAN, in an earlier build of our DFT code, then aged each by keeping whichever of over 100 local disturbances lowered it, and r²SCAN+rVV10 relaxed it to zero stress. This record uses 2 of them.", "check_against_measurements": "This film and charge haven't been checked. In the method's main check, which it missed, singly charged ions' barriers in SiO₂ and As₂Se₃ were about a quarter too low. Six looser comparisons were from 56% too low to 31% too high, and four disputed or doubtful measurements were missed by factors of 2 to 9.", "known_errors": "Cells' barriers scatter by a median 21% of their mean. A missed chain leaves a barrier too high, and a missed site too low. Searched twice as hard from another seed, 11 barriers under 2.8 eV moved by a mean of 7% (37% at worst). Higher ones are usually too high: 11 moved by a mean of 12% (39% at worst), mostly downwards. The RPA, at r²SCAN's structures, differed from 113 full shells' barriers by a mean of 4%, and VASP's r²SCAN from 14 barriers by 1%. In cells four times as large, 9 barriers at charge +1 moved by a mean of 1.4%, and 3 other saddles weren't found again. Real films have rarer and deeper traps, and other defects, than a few small cells do.", "film_alone": {"atoms_in_a_cell": {"Al": 28, "Hf": 14, "O": 70}, "density_g_per_cm3": 5.83, "r²SCAN_permittivity_at_Γ_as_a_median_of_three_cells": {"static": 13.56, "optical": 3.38}, "gap_at_Γ_eV": {"r²SCAN": 4.77, "r²SCAN+rVV10": 4.72, "PBEsol": 4.12, "HSE06": 5.89, "DD-PBE0": 7.15}}, "definitions": "A cell's barrier is the highest top on the lowest chain of hops found that takes the guest from its lowest site to a site at least 10 Å away, and counts from the lowest site. The search, in r²SCAN, pulled the guest from the low sites in many directions, ran elastic bands between some of them, converged the saddles that mattered, and relaxed to both sides of each. The other methods were run only at the first site and r²SCAN's one or two highest tops, so they can miss their own highest. It's that atom's own barrier, with no field and no other defect. The charge is the whole cell's, and the barrier has no correction for its images. The film's strain energy is that of its atoms as they stand, with the guest taken away, over the untouched film. Its lasting change compares the last site with the first, each emptied and relaxed. Two of the film's atoms count as bonded up to 0.33 Å over their covalent radii's sum, unless both are Si, Ge, B or P and they share two or more N, O or C neighbours. A bond is listed as broken or made only if their distance also changes by over 0.5 Å, and a metal's contacts with metals, Si or Ge aren't listed.", "this_charge's_mean_energy_over_the_stablest_at_mid-gap_eV": {"r²SCAN": 0.0, "HSE06": 0.0}, "mean_barrier_eV": {"r²SCAN": 3.37, "r²SCAN+rVV10": 3.35, "PBEsol": 3.05, "HSE06": 3.32, "DD-PBE0": 3.33}, "methods_spread_percent_of_r²SCAN's": 9, "methods_agree_on_the_cells'_order": true, "rates": {"about": "log₁₀ of the rate a second of such a move, from each method's mean barrier, with an assumed prefactor of 10¹³ a second, no field, and the film and the charge unchanged. An error of 0.2 eV is 1.5 powers of ten at 400 °C.", "100 °C": {"r²SCAN": -32.5, "r²SCAN+rVV10": -32.2, "PBEsol": -28.2, "HSE06": -31.8, "DD-PBE0": -32.0, "r²SCAN's_slowest_and_fastest_cells": [-34.3, -30.8]}, "400 °C": {"r²SCAN": -12.2, "r²SCAN+rVV10": -12.1, "PBEsol": -9.8, "HSE06": -11.9, "DD-PBE0": -11.9, "r²SCAN's_slowest_and_fastest_cells": [-13.2, -11.3]}}, "by_cell": {"cell 1": {"search": "5 paths that a learned potential proposed, 356 pulls and 14 bands met 99 sites and 37 converged saddles, in 10,876 force calls, of which the last 4,886 gained little or nothing.", "barrier_eV": {"r²SCAN": 3.5, "r²SCAN+rVV10": 3.47, "PBEsol": 3.07, "HSE06": 3.48, "DD-PBE0": 3.52}, "r²SCAN": {"lowest_site": {"film's_bonds_changed": {"broken": {"Al–O": 9, "Hf–O": 3}, "made": {"Al–O": 5, "Hf–O": 4}}, "neighbours_Å": "O 2.23, O 2.28, O 2.37, O 2.43, O 2.48, O 2.48, O 2.75", "guest's_Bader_charge_e": 1.61, "cell's_moment_μB": 0, "film's_strain_energy_eV": 0.96, "atoms_within_3.6_Å_of_the_guest_xyz": "O 1.48 0.19 -1.66; O -1.39 0.03 1.81; O -2.14 -0.78 -0.66; O 1.82 -1.32 0.93; O -1.67 1.81 0.28; O 2.10 1.27 0.37; O -0.15 -2.74 -0.22; Al 2.86 -0.24 -0.43; Al -2.86 0.39 0.69; Al 1.81 2.06 -1.35; Al -1.23 1.95 2.04; Al 0.76 -2.76 1.27; O 0.13 2.71 -1.59; O 0.51 2.28 2.13; Al -1.92 -2.54 -0.50; Al -1.58 2.52 -1.32; O -2.20 1.26 -2.41; Al -1.15 -1.07 3.14; Al 1.40 -0.69 -3.16"}, "highest_top": {"distance_from_the_lowest_site_Å": 10.1, "film's_bonds_changed_since_then": {"broken": {"Al–O": 4, "Hf–O": 1}, "made": {"Al–O": 4, "Hf–O": 3}}, "neighbours_Å": "O 2.18, O 2.20, O 2.28, O 2.34, O 2.40, O 2.43, O 2.94", "guest's_Bader_charge_e": 1.55, "cell's_moment_μB": 0, "highest_filled_level": {"over_the_film's_valence_edge_eV": -0.42, "share_on_the_guest": 0.0}, "film's_strain_energy_eV": 3.83, "atoms_within_3.6_Å_of_the_guest_xyz": "O -1.03 1.30 1.41; O 0.96 1.62 -1.14; O 0.79 -2.03 -0.69; O -1.55 -1.31 1.17; O -1.18 0.15 -2.09; O 2.38 -0.32 0.35; Al -1.21 -0.12 2.51; Al 2.51 0.65 -1.19; O 0.44 -0.83 2.78; Hf -1.08 -2.83 -0.11; Al 1.97 -2.44 0.61; Al -2.54 1.87 0.76; O 2.29 2.38 0.95; Hf -0.21 1.82 -2.93; Hf 0.35 3.45 -0.22; O 2.44 -0.66 -2.43; Al 3.12 0.87 1.49"}, "hops": [{"top_eV": 1.92, "neighbours_at_the_top_Å": "O 2.11, O 2.19, O 2.21, O 2.22", "next_site_eV": 1.08, "neighbours_there_Å": "O 2.16, O 2.37, O 2.40, O 2.44, O 2.53, O 2.62, O 2.70, O 2.74", "guest_moves_Å": 3.0, "film's_largest_move_Å": 1.0, "lesser_sites_passed": 2}, {"top_eV": 3.33, "neighbours_at_the_top_Å": "O 2.15, O 2.15, O 2.19, O 2.28, O 2.91, O 2.92", "next_site_eV": 1.2, "neighbours_there_Å": "O 2.09, O 2.23, O 2.26, O 2.40, O 2.54, O 2.65", "guest_moves_Å": 3.8, "film's_largest_move_Å": 0.9, "lesser_sites_passed": 1}, {"top_eV": 2.04, "neighbours_at_the_top_Å": "O 2.07, O 2.11, O 2.29, O 2.65, O 2.72, O 2.75, O 3.01", "next_site_eV": 1.47, "neighbours_there_Å": "O 2.13, O 2.20, O 2.29, O 2.35, O 2.65, O 2.73, O 2.87", "guest_moves_Å": 3.5, "film's_largest_move_Å": 0.8, "lesser_sites_passed": 1}, {"top_eV": 3.5, "neighbours_at_the_top_Å": "O 2.18, O 2.20, O 2.28, O 2.34, O 2.40, O 2.43, O 2.94", "next_site_eV": 3.14, "neighbours_there_Å": "O 2.19, O 2.21, O 2.27, O 2.28, O 2.39, O 2.61, O 2.75", "guest_moves_Å": 2.2, "film's_largest_move_Å": 1.5}], "film's_bonds_changed_at_the_end": {"broken": {"Al–O": 4, "Hf–O": 1}, "made": {"Al–O": 5, "Hf–O": 3}}, "lasting_change_in_the_film_eV": -0.11}}, "cell 2": {"search": "6 paths that a learned potential proposed, 591 pulls and 23 bands met 145 sites and 58 converged saddles, in 19,979 force calls, of which the last 4,246 gained little or nothing.", "barrier_eV": {"r²SCAN": 3.24, "r²SCAN+rVV10": 3.24, "PBEsol": 3.04, "HSE06": 3.16, "DD-PBE0": 3.14}, "r²SCAN": {"lowest_site": {"film's_bonds_changed": {"broken": {"Al–O": 6, "Hf–O": 7}, "made": {"Al–O": 7, "Hf–O": 4}}, "neighbours_Å": "O 2.27, O 2.28, O 2.33, O 2.35, O 2.43, O 2.58, O 2.60, O 2.74", "guest's_Bader_charge_e": 1.58, "cell's_moment_μB": 0, "film's_strain_energy_eV": 2.45, "atoms_within_3.6_Å_of_the_guest_xyz": "O 1.74 1.17 -0.86; O -1.20 1.30 -1.45; O -0.09 -1.80 1.49; O -0.51 -0.93 -2.09; O 1.98 -1.41 0.07; O -2.33 -1.10 -0.15; O -1.58 1.36 1.55; O 1.39 0.41 2.32; Al -1.79 -1.81 1.32; Al 2.89 -0.16 -0.83; Al 1.69 -1.44 2.07; Al -0.36 0.75 -2.97; Al -0.10 1.54 2.79; Al -1.95 -2.00 -1.66; Hf -2.18 2.48 -0.33; Hf 1.30 3.07 -1.33"}, "highest_top": {"distance_from_the_lowest_site_Å": 3.1, "film's_bonds_changed_since_then": {"broken": {"Al–O": 3, "Hf–O": 3}, "made": {"Al–O": 3, "Hf–O": 4}}, "neighbours_Å": "O 2.09, O 2.16, O 2.16, O 2.58, O 2.62, O 2.97", "guest's_Bader_charge_e": 1.56, "cell's_moment_μB": 0, "film's_strain_energy_eV": 4.4, "atoms_within_3.6_Å_of_the_guest_xyz": "O -1.59 0.43 -1.29; O 0.74 -0.03 2.03; O 2.03 0.58 -0.45; O 1.36 -1.71 -1.38; O -1.84 -1.62 0.93; Al -0.36 -1.57 2.30; Al 2.58 0.10 1.47; O -1.51 1.76 1.86; Hf 1.70 -0.15 -2.53; O 0.53 1.67 -2.58; Hf -2.74 -1.14 -1.17; O 1.15 -2.52 1.81; O -0.28 3.32 -0.50; Al -0.25 1.11 3.19; Hf -1.49 2.34 -2.02"}, "hops": [{"top_eV": 2.83, "neighbours_at_the_top_Å": "O 2.12, O 2.33, O 2.38, O 2.51, O 2.53, Al 2.70, O 2.75, O 2.95", "next_site_eV": 1.25, "neighbours_there_Å": "O 2.21, O 2.35, O 2.42, O 2.47, O 2.48, O 2.54, O 2.54, O 2.75", "guest_moves_Å": 0.2, "film's_largest_move_Å": 1.5, "lesser_sites_passed": 1}, {"top_eV": 3.24, "neighbours_at_the_top_Å": "O 2.09, O 2.16, O 2.16, O 2.58, O 2.62, O 2.97", "next_site_eV": 0.69, "neighbours_there_Å": "O 2.16, O 2.22, O 2.28, O 2.32, O 2.51, O 2.85, O 2.96", "guest_moves_Å": 4.3, "film's_largest_move_Å": 1.5, "lesser_sites_passed": 2}, {"top_eV": 1.07, "neighbours_at_the_top_Å": "O 2.17, O 2.25, O 2.29, O 2.34, O 2.40, O 2.81, O 2.96", "next_site_eV": 0.44, "neighbours_there_Å": "O 2.18, O 2.26, O 2.29, O 2.31, O 2.35, O 2.82, O 2.91", "guest_moves_Å": 0.1, "film's_largest_move_Å": 1.2, "lesser_sites_passed": 1}, {"top_eV": 2.69, "neighbours_at_the_top_Å": "O 2.15, O 2.17, O 2.19, O 2.20, O 2.48", "next_site_eV": 0.07, "neighbours_there_Å": "O 2.25, O 2.28, O 2.36, O 2.37, O 2.52, O 2.58, O 2.74", "guest_moves_Å": 5.9, "film's_largest_move_Å": 0.9, "lesser_sites_passed": 1}, {"top_eV": 3.12, "top_is": "the highest point of a pull or a band, as no saddle converged", "neighbours_at_the_top_Å": "O 2.17, O 2.28, O 2.31, O 2.35, O 2.39, O 2.79", "next_site_eV": 2.25, "neighbours_there_Å": "O 2.16, O 2.33, O 2.33, O 2.37, O 2.44, O 2.54", "guest_moves_Å": 1.7, "film's_largest_move_Å": 2.1, "lesser_sites_passed": 4}, {"top_eV": 2.68, "neighbours_at_the_top_Å": "O 2.08, O 2.30, O 2.39, O 2.42, O 2.65, Al 2.72, O 2.84", "next_site_eV": 2.12, "neighbours_there_Å": "O 2.21, O 2.25, O 2.29, O 2.32, O 2.34, O 2.47, O 2.87", "guest_moves_Å": 2.8, "film's_largest_move_Å": 0.4}], "film's_bonds_changed_at_the_end": {"broken": {"Al–O": 12, "Hf–O": 7}, "made": {"Al–O": 10, "Hf–O": 11}}, "lasting_change_in_the_film_eV": 0.61}}}, "run_times": ["further relaxations at one charge, in r²SCAN at the searches' cutoff, in our DFT code, 2 runs (113 atoms): 67 to 72 s each on one H100.", "a stretch of the search for hops, in r²SCAN at the searches' cutoff, in our DFT code, 5 runs (113 atoms): 358 to 1,285 s each on one H100.", "searches for saddles and their ends with a learned potential, and not DFT, 4 runs (113 atoms): 672 to 776 s each on one shared H100.", "saddles from proposed paths, in r²SCAN at the searches' cutoff, in our DFT code, 2 runs (113 atoms): 72 to 144 s each on one H100.", "single points in r²SCAN, with the search for lower states, in our DFT code, 8 runs (112 to 113 atoms): 168 to 543 s each on 8 vCPUs (AMD EPYC 9755).", "single points in r²SCAN, then r²SCAN+rVV10, then PBEsol, with the search for lower states, in our DFT code, 6 runs (113 atoms): 116 to 158 s each on 8 vCPUs (AMD EPYC 9755).", "single points in HSE06, then DD-PBE0, with the search for lower states, in our DFT code, 6 runs (113 atoms): 17 to 28 s each on one H100.", "relaxations of the film with the guest taken out, in r²SCAN at the searches' cutoff, in our DFT code, 2 runs (112 atoms): 201 to 530 s each on 4 vCPUs (AMD EPYC 9755).", "bands that could complete a lower chain, in r²SCAN at the searches' cutoff, in our DFT code (113 atoms): 52 s on one H100."]}